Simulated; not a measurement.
{"step": "Ti(NH2)I* + H* → Ti(NH2)* + HI*", "face": "TiN(100)", "about": "Part of a network of reactions for the thermal atomic layer deposition of TiN on itself. The slab was cut from the crystal at rev-vdW-DF2's lattice (a = 4.230 Å), and is 6.4 Å thick, with its lowest 50% of atoms held and N and Ti outermost. In rev-vdW-DF2 it had the lowest surface energy of 6 endings with the film's own formula, of 6 low-index faces that aren't polar, each in its smallest cell. In rev-vdW-DF2's tests of this slab with Cl, CO and an adatom, a finer k-mesh than the energies' moved an energy of adsorption by up to 0.03 eV (1.4%), a wider cell (where the site was the same) by 0.010 eV (0.5%), and more held layers by 0.12 eV (6.2%), where the percentages are of those energies' mean size. Its low work function can bring the program's warning of density in the vacuum, but 7.5 Å more vacuum moved the energies of NH₃, NH₂ and Br by under 0.001 eV (0.1% of their binding). Vibrations are taken on a rigid slab, so by the reduced mass the stretch of a bond to one of its N, other than H's, can be a quarter or more too low.", "method": "Plane-wave PAW DFT in our DFT code. rev-vdW-DF2 made the structures and vibrations, from starts that learned potentials proposed, and r²SCAN+rVV10, optB88-vdW and RPBE are single points on those structures. optB88-vdW is close kin to rev-vdW-DF2, so their agreement shows little, and RPBE has no dispersion, so it binds large fragments too weakly. A star marks what is adsorbed. Each fragment is alone in its cell on a clean face, where a film that grows is crowded and rough. Energies are electronic, with no zero-point energy unless they say so. The slab is Ti48N48, with its lowest 48 atoms held, in a cell of 1.07 nm² by 22.5 Å, with a dipole correction. Its k-mesh is 2×2 shifted for structures and 3×3 for energies, which are extrapolated from a Gaussian smearing of 0.2 eV. Each energy had a search for lower electronic states. rev-vdW-DF2's also tested for a magnet, and the other methods have spin only where it found one. Wavenumbers are with the slab held still, so by the reduced mass the stretch of a bond to one of its atoms is too low, by up to about half where that atom is much the lighter. Reactants and products are each at their lowest found, and apart, from runs that aren't among those timed here. Atoms count as bonded within 1.22 times the sum of their covalent radii plus 0.1 Å, and hollows of different stacking aren't told apart.", "search": "The learned potential PET-MAD began 36 scans and 80 guesses with the bonds half made, and refined the lowest. DFT tried 1 of the lowest paths, and a lower one may exist. Moves between sites and conformers are taken to be faster than the step. One calculator jumped between all these structures, which is the likely cause of any warning on its trajectory's energy.", "known_errors": ["Against 15 barriers of small molecules on Ru, Rh, Ir and NiAl, derived from measurements (three are those of functionals that match molecular beams, one of them RPBE), the mean absolute error was 0.41 eV (46% of the mean size) in rev-vdW-DF2, 0.50 (55%) in r²SCAN+rVV10, 0.35 (39%) in optB88-vdW and 0.16 (18%) in RPBE. On average rev-vdW-DF2 put the 7 from the gas 0.56 eV (77%) too low, the 5 splittings on the surface 0.29 eV (31%) too low and the 3 recombinations 0.28 eV (22%) too high. In rev-vdW-DF2, 29 differences between them of over 0.2 eV (0.87 on average) were 58% off, and 86% had the right sign. So rev-vdW-DF2 missed our pass mark (0.2 eV and 25%, with differences under 50% off and 85% right in sign). RPBE met it. Trends between faces are barely tested. No measured case had a halogen, a precursor or a large ligand, or was on Mo or a silicide.", "In all 26 whole reactions that were checked against tabulated enthalpies (of metal halides, carbonyls and RuO₄), all four methods put the way from the gaseous precursor to the film too far uphill, by a mean 1.6 to 1.9 eV a molecule (47% to 57% of the mean size). Their spread doesn't show this error, and how it's shared among the steps is unknown.", "A random 162 steps were searched again on PET-MAD alone, about three times as hard and from another seed. In rev-vdW-DF2 its top was over 0.1 eV lower (about 14% of a typical barrier) in 24, and that much higher in 11. Only 10 of the lower ones were converged saddles that lead to the products, and those were at most 0.5 eV lower.", "As a test of the program alone, VASP made r²SCAN+rVV10 single points on the same structures for 1099 steps of smaller fragments without spin. Its barriers differed from our DFT code's by a mean 0.004 eV (0.6% of their mean size), and by at most 0.03."], "outcome": "On the lowest proposed path DFT found no saddle, and its products relaxed straight back to the reactants. The path may rise further, so the barrier is a lower bound for it. The top is no stationary point: DFT relaxed it with its reacting coordinates held where PET-MAD's path was highest, and with springs on any other bond within the adsorbate that was about to part.", "top_above_the_reactants_eV": {"r²SCAN+rVV10": 2.62, "optB88-vdW": 2.43, "RPBE": 2.42}, "reaction_energy_eV": {"rev-vdW-DF2": 2.66, "r²SCAN+rVV10": 2.92, "optB88-vdW": 2.74, "RPBE": 2.61, "range": "0.31 eV, 11% of their mean size (0.26 eV without RPBE)", "signs": "agree"}, "rates": {"about": "By transition-state theory, at kT/h over the highest in free energy of the top and the two sides, with no tunnelling, diffusion or count of equivalent paths. Where two fragments meet, a constant is per site, and is to be multiplied by both coverages. The adsorbate's atoms vibrate harmonically on a rigid slab, with imaginary modes and those under 50 cm⁻¹ raised to that, which understates the entropy of what is loosely bound.", "°C": [200, 300, 400], "forward": {"rev-vdW-DF2_zero_point_change_to_the_top_eV": -0.02, "rev-vdW-DF2_prefactor_over_the_top_at_300_°C_per_s": "2.2e+12", "log10_rate_constant_per_s": {"rev-vdW-DF2": [-14.5, -9.4, -5.9], "r²SCAN+rVV10": [-17.3, -11.8, -7.9], "optB88-vdW": [-15.4, -10.2, -6.5], "RPBE": [-14.0, -9.1, -5.6], "range": [3.3, 2.7, 2.3], "range_without_RPBE": [2.8, 2.4, 2.0]}}, "backward": {"rev-vdW-DF2_zero_point_change_to_the_top_eV": -0.02, "rev-vdW-DF2_prefactor_over_the_top_at_300_°C_per_s": "3.6e+11", "log10_rate_constant_per_s": {"rev-vdW-DF2": [13.0, 13.1, 13.1], "r²SCAN+rVV10": [13.0, 13.1, 13.1], "optB88-vdW": [13.0, 13.1, 13.1], "RPBE": [13.0, 13.1, 13.1], "range": [0.0, 0.0, 0.0], "range_without_RPBE": [0.0, 0.0, 0.0]}}}, "in_rev-vdW-DF2": {"apart": {"Ti(NH2)I*": "Ti to 1 N and 4 Ti; I to 1 Ti; N to 1 Ti", "H*": "H to 1 Ti", "Ti(NH2)*": "Ti to 1 N and 4 Ti; N to 1 Ti", "HI*": "I to 1 Ti"}, "along_the_path": {"before": {"eV_against_the_top_on_the_structures_mesh": -1.78, "parting_Ti1–I2_Å": 2.69, "forming_I2–H6_Å": 2.72, "bonded": "Ti to 1 N and 4 Ti; I to 1 Ti; N to 1 Ti; H to 1 N"}, "top": {"eV_against_the_top_on_the_structures_mesh": 0.0, "parting_Ti1–I2_Å": 4.74, "forming_I2–H6_Å": 1.78, "bonded": "Ti to 1 N and 4 Ti; I to 1 Ti; N to 1 Ti; H to 1 N"}}, "at_the_top": {"bonds_to_the_slab_Å": {"Ti1–N(s)": [1.89], "Ti1–Ti(s)": [2.85, 2.93, 2.94, 3.0], "I2–Ti(s)": [3.12], "N3–Ti(s)": [2.22], "H6–N(s)": [1.26]}, "own_bonds_Å": {"Ti1–N3": 1.99, "N3–H4": 1.03, "N3–H5": 1.03, "I2–H6": 1.78}, "bader_charge_e": 0.13, "bader_charges_e": {"Ti1": 0.94, "I2": -0.49, "N3": -1.29, "H4": 0.36, "H5": 0.35, "H6": 0.26}, "work_function_eV": {"clean": 3.17, "with_it": 3.5}, "d_band_centre_of_the_bonded_atoms_when_clean_eV": 0.79, "largest_move_of_a_slab_atom_Å": 0.13, "wavenumbers_cm-1": "47i 32i 74 101 121 131 293 325 428 541 559 576 616 726 986 1438 3331 3418", "structure_Å": "Ti1 0.00 0.00 1.88; I2 -2.02 4.18 2.82; N3 0.38 -1.93 2.18; H4 1.28 -2.24 2.56; H5 -0.36 -2.52 2.56; H6 -1.20 4.23 1.25; Ti(s) -0.43 2.18 -0.14; Ti(s) -2.15 -0.35 -0.07; Ti(s) 0.41 -2.07 -0.04; Ti(s) 2.14 0.51 -0.07; N(s) -0.01 0.08 0.00; Ti(s) -3.00 3.80 -0.12; N(s) -0.81 4.23 0.04"}}, "notes": ["In rev-vdW-DF2, r²SCAN+rVV10, optB88-vdW, RPBE the top lies below the reactants or the products, so the barrier is only the rise to the higher of those."], "run_times": ["a search for a fragment's poses with the learned potential PET-MAD (101 atoms): 578 s on 16 vCPUs (Intel Xeon).", "a search for a step's saddles with the learned potential PET-MAD (102 atoms): 1,918 s on 16 vCPUs (Intel Xeon).", "rev-vdW-DF2 search for a saddle and its ends in our DFT code, with the learned potential PET-MAD choosing the steps (102 atoms): 1,537 s on 16 vCPUs (Intel Xeon).", "rev-vdW-DF2 relaxation of a slab in our DFT code (96 atoms): 72 s on 16 vCPUs (Intel Xeon).", "rev-vdW-DF2 single point on a slab in our DFT code, with a search for lower electronic states, 3 runs (96 to 102 atoms): 50 to 906 s each on 16 vCPUs (AMD EPYC, Intel Xeon).", "r²SCAN+rVV10 single point on a slab in our DFT code, with a search for lower electronic states, 2 runs (96 to 102 atoms): 131 to 440 s each on 16 vCPUs (AMD EPYC, Intel Xeon).", "optB88-vdW single point on a slab in our DFT code, with a search for lower electronic states, 2 runs (96 to 102 atoms): 105 to 198 s each on 16 vCPUs (Intel Xeon).", "RPBE single point on a slab in our DFT code, with a search for lower electronic states, 2 runs (96 to 102 atoms): 47 to 49 s each on 16 vCPUs (AMD EPYC, Intel Xeon).", "rev-vdW-DF2 force constants of an adsorbate by finite differences in our DFT code (102 atoms): 595 s on 16 vCPUs (Intel Xeon)."]}